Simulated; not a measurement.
{"formula": "NaCeSe2", "space_group": "R-3m", "property": "dielectric response", "method": {"name": "r²SCAN+rVV10 finite displacements for the vibrations and the Born charges, by forces and Berry phases, and HSE06 perturbation theory for the electronic permittivity, at 0 K, in its magnetic order", "program": "dft", "known_error": "In our tests of this method on magnetic insulators in which HSE06 gave a value, most of them with a U, the electronic permittivity was typically 5% from the measured one (12 crystals, whose mean errors reached 10%), and the static one typically 7% (15, many measured at room temperature, whose mean errors reached 21%)."}, "notes": ["Perturbation theory here doesn't take r²SCAN with spin, so the electronic permittivity is HSE06's, on the same structure.", "The indices and the reflectance, at normal incidence, hold well below the gap and above the vibrations, and the polarisability is by Clausius and Mossotti's relation. A single permittivity is a mean over directions, and the single index and the reflectance follow from the mean electronic permittivity. The principal indices are listed lowest first, and the birefringence is their spread.", "Tensors have x along a and y in the plane of a and b, and a Born tensor is that of the atom at its site's listed position, with a row for each direction of the field.", "The listed frequencies are harmonic, at Γ and transverse, with each degenerate set given once. Stability away from Γ wasn't calculated.", "The remaining notes are on the crystal's structure and ground state.", "r²SCAN leaves the 4f electron of trivalent Ce at the Fermi level, which can make an insulator a metal. A partly filled 4f shell has several states in r²SCAN, and a calculation can end in one that is up to 0.1 eV per atom above the lowest.", "r²SCAN+rVV10 can choose the wrong magnetic order, or give one to a crystal that really has none."], "caution": "Some of these results are doubtful; see the notes after them.", "values": {"static_permittivity": 12.5, "electronic_permittivity": 5.3, "ionic_permittivity": 7.24, "refractive_index": 2.3, "principal_refractive_indices": [2.13, 2.383, 2.383], "birefringence": 0.253, "reflectance_below_the_gap": 0.155, "electronic_polarisability_Å3_per_formula_unit": 15.4, "static_permittivity_tensor": [[14.2, 0, 0], [0, 14.2, 0], [0, 0, 9.19]], "electronic_permittivity_tensor": [[5.68, 0, 0], [0, 5.68, 0], [0, 0, 4.54]], "born_charges_e": [{"site": "Na", "mean": 1.27, "tensor": [[1.11, 0, 0], [0, 1.11, 0], [0, 0, 1.6]]}, {"site": "Ce", "mean": 3.52, "tensor": [[4.25, 0, 0], [0, 4.25, 0], [0, 0, 2.08]]}, {"site": "Se", "mean": -2.4, "tensor": [[-2.68, 0, 0], [0, -2.68, 0], [0, 0, -1.84]]}], "infrared_active_frequencies_cm-1": [114, 141, 148, 185], "permittivity_that_each_adds": [0.72, 4.97, 1.55, 0.0], "other_optical_frequencies_cm-1": [123, 153], "highest_polar_longitudinal_frequency_cm-1": 220}, "structure": {"cell": {"a": 4.301, "c": 20.525}, "sites": [["Na", "3a", 0, 0, 0], ["Ce", "3b", 0, 0, 0.5], ["Se", "6c", 0, 0, 0.2467]], "relaxed_in": "r²SCAN+rVV10", "starting_structure": "a calculated one from the Materials Project"}, "ground_state": {"method": "r²SCAN+rVV10", "program": "dft", "energy_above_hull_meV_per_atom": 0, "magnetic_order": "ferromagnetic", "kind_of_order_is_decided_in_this_method": false}, "notes_on_the_results": {"notes": ["Of the 7.24 that the ions add to the mean permittivity, 4.97 comes from the vibration at 141 cm⁻¹ (kinetic energy 42% Se, 39% Na and 19% Ce), 1.55 from that at 148 cm⁻¹ (51% Na, 37% Se and 13% Ce) and 0.72 from that at 114 cm⁻¹ (54% Na and 38% Ce). The polar vibrations' mean frequency, weighted by what each adds and taken over inverse squares, is 139 cm⁻¹.", "The lowest optical vibration's kinetic energy is 54% Na and 38% Ce, and the highest one's 44% Ce, 42% Na and 14% Se.", "Where the gap without exact exchange is narrow or closed, as it is here, HSE06's electronic permittivity can be far off.", "The structure's symmetry forbids piezoelectricity.", "For comparison, the crystal was relaxed again and calculated wholly in PBEsol, with a U of 4 eV on Ce, without dispersion forces. Its volume there is 0.5% smaller. Its gap on the k-mesh is then 1.83 eV. That gives a mean electronic permittivity of 6.19 and a static one of 14.9, with the lowest vibration at 108 cm⁻¹. That relaxation, and any run in PBEsol with phonons or Berry phases, count in this record's times, but not in its values.", "The remaining notes are on the crystal's structure and ground state.", "The magnetic order is undecided, since the lowest states are too close to rank with confidence.", "The gap depends on the order: in r²SCAN+rVV10 and on the same k-points, another state, with opposed spins and no net moment, has a gap that is 0.09 eV wider.", "Beside the open 4f shell of trivalent Ce, the gap in r²SCAN+rVV10 usually opens at the 4f levels, and one of this size was typically a third of HSE06's in our tests."]}, "run_times": {"this_property": ["r²SCAN+rVV10 finite-difference Γ-point phonons with their ground state (4 atoms, 196 k-points, spin-polarised): 3.2 min on 16 vCPUs (AMD EPYC).", "r²SCAN+rVV10 single point with Berry-phase polarisation (4 atoms, 9×9×9 k-mesh, spin-polarised): 53 s on 4 vCPUs (AMD EPYC).", "r²SCAN+rVV10 single point with Berry-phase polarisation, 4 runs (4 atoms, 9×9×9 k-mesh, spin-polarised): 49 to 57 s each on 16 vCPUs (AMD EPYC), summing to 3.5 min.", "HSE06 single point (4 atoms, 108 k-points, spin-polarised): 41 s on 16 vCPUs (AMD EPYC).", "HSE06 DFPT permittivity and Born charges with their ground state (4 atoms, 108 k-points, 144-point k-mesh for the field's response in a reduced basis, 400-point k-mesh for the sum of the electric susceptibility, 3×3×3 k-mesh for the exact exchange in that response, spin-polarised): 11 min on 32 vCPUs (AMD EPYC).", "PBEsol+U single point, 9 runs (4 atoms, spin-polarised): from 3 s (49 k-points, light settings) to 97 s (108 k-points) on 4 vCPUs, summing to 5.9 min.", "PBEsol+U search for the lowest filling of the orbitals, 2 runs (4 atoms, 25 k-points, spin-polarised, light settings): 2 to 36 s each on 4 vCPUs (AMD EPYC).", "PBEsol+U relaxation (4 atoms, 108 k-points, spin-polarised, 4 steps): 15 s on 4 vCPUs (AMD EPYC).", "PBEsol+U single point with band energies, 2 runs (4 atoms, 392 k-points, spin-polarised): 16 s (bands at 69 k-points) and 19 s (bands at 30 k-points) on 4 vCPUs (AMD EPYC).", "PBEsol+U DFPT Γ-point phonons, permittivity and Born charges with their ground state (4 atoms, 196 k-points, 256-point k-mesh for the field's response in a reduced basis, 1,944-point k-mesh for the sum of the electric susceptibility, spin-polarised): 2.8 min on 16 vCPUs (AMD EPYC).", "Together these used 9.1 vCPU-hours."]}}